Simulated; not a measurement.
{"material": "amorphous Co₇₄P₂₁Ga₅", "nominal_atomic_percent": {"Co": 74.0, "Ga": 5.0, "P": 21.0}, "how_its_cells_were_made": "The learned potential PET-OMat-S 1.0 cooled 4 melts of about 100 atoms (starting temperature 1600 K) at 17 to 54 K/ps, with its pressure corrected to DFT's, to 45% of their starting temperature, and then to 300 K in a few ps. VASP, in r²SCAN at one k-point, with collinear spin from a ferromagnetic start, then relaxed each glass's atoms and volume at 0 K. So fast a quench leaves more disorder than a real glass has, and the composition may really crystallise or unmix.", "cell": "Number 4 of 4. One cell's values scatter about the glass's.", "atoms_in_the_cell": {"Co": 74, "Ga": 5, "P": 21}, "structure": {"method": "A learned potential's quench, relaxed in r²SCAN by VASP.", "cubic_cell_side_angstrom": 10.362, "positions_angstrom": {"Co": [[4.64, 7.71, 7.49], [4.85, 3.81, 4.64], [5.13, 0.08, 1.25], [6.1, 9.75, 7.44], [2.67, 3.14, 3.53], [2.66, 9.67, 1.21], [4.11, 9.78, 5.96], [9.73, 6.84, 4.32], [8.27, 8.93, 3.74], [7.13, 3.65, 3.47], [1.25, 0.71, 2.99], [10.26, 0.97, 9.08], [5.74, 4.35, 10.07], [0.37, 3.5, 9.68], [7.25, 7.91, 7.99], [8.88, 5.03, 2.75], [3.21, 9.17, 3.51], [1.75, 9.57, 9.42], [7.77, 1.29, 3.42], [6.29, 8.21, 5.54], [4.41, 9.36, 9.31], [9.49, 1.83, 1.31], [1.68, 9.72, 5.22], [9.04, 4.62, 5.06], [4.7, 4.0, 7.2], [9.96, 2.79, 3.6], [5.13, 1.52, 3.48], [6.28, 0.84, 9.51], [5.77, 7.13, 9.92], [1.81, 7.18, 8.24], [3.49, 1.11, 9.68], [4.14, 1.91, 5.88], [10.23, 9.75, 0.87], [8.35, 0.24, 7.52], [2.71, 3.83, 5.95], [5.45, 5.95, 5.56], [7.72, 10.26, 1.3], [0.62, 5.82, 6.37], [3.19, 7.59, 10.18], [2.54, 7.12, 2.23], [9.62, 5.71, 0.19], [8.62, 8.68, 6.06], [8.75, 2.61, 8.05], [3.38, 1.59, 1.86], [0.4, 9.56, 7.29], [3.24, 3.58, 10.31], [7.12, 0.13, 5.44], [8.58, 2.28, 5.63], [1.8, 5.59, 0.14], [7.32, 6.59, 3.86], [7.0, 4.16, 6.11], [4.45, 5.91, 1.28], [4.85, 3.6, 2.09], [2.31, 0.84, 7.39], [6.24, 5.79, 7.83], [6.85, 2.23, 1.4], [0.93, 5.25, 2.75], [3.34, 5.49, 3.85], [0.25, 3.53, 6.88], [1.38, 1.92, 5.21], [3.14, 6.05, 6.43], [6.58, 8.12, 1.68], [8.7, 5.02, 7.97], [8.23, 3.7, 10.29], [1.81, 7.15, 4.5], [9.65, 7.36, 7.94], [7.97, 6.45, 6.18], [6.98, 5.52, 1.42], [6.46, 1.88, 7.18], [2.2, 4.52, 8.13], [0.67, 8.7, 3.06], [4.94, 7.35, 3.4], [8.36, 7.98, 10.19], [9.74, 0.24, 5.0]], "Ga": [[0.81, 7.66, 0.61], [1.38, 1.4, 0.62], [8.96, 7.36, 2.04], [5.99, 9.62, 3.44], [4.02, 5.69, 8.97]], "P": [[9.77, 9.21, 9.15], [6.81, 3.65, 8.33], [4.4, 8.28, 1.5], [0.03, 1.34, 6.86], [9.51, 0.15, 2.77], [2.05, 2.49, 8.74], [2.77, 4.54, 1.82], [3.13, 0.89, 4.23], [4.59, 0.97, 7.8], [3.9, 7.74, 5.22], [10.1, 3.89, 1.38], [5.63, 5.34, 3.23], [0.37, 5.49, 8.61], [6.37, 2.26, 5.08], [0.93, 4.3, 4.74], [0.36, 7.94, 5.95], [2.82, 9.04, 7.62], [6.58, 9.16, 9.98], [4.99, 2.32, 0.27], [7.61, 5.92, 9.66], [8.29, 1.5, 9.92]]}}, "density": {"method": "The volume that VASP's r²SCAN gave after the learned potential's quench.", "known_error": "Against 31 measured amorphous metals it was 3% high on average, and its root-mean-square error in a change was 9%.", "g_per_cm3": 8.0}}